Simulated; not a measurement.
{"formula": "Ga2CrSbO8", "space_group": "Cmmm", "property": "Mössbauer parameters", "of": {"nucleus": "121Sb"}, "method": {"name": "r²SCAN", "program": "dft", "known_error": "In our tests its isomer shifts missed 16 measured ones by 0.5 mm/s on average, and its quadrupole couplings missed 83 measured ones of various elements, three of them Sb's, by 10% in the median."}, "notes": ["The parameters are for atoms at rest. Velocities are for the γ ray of 37.13 keV. They are calculated without the U, on the structure and in the magnetic order that r²SCAN+U gave. The coupling is eQVzz, for the ground level's tabulated quadrupole moment Q of −543 mb (Stone, IAEA, INDC(NDS)-0833, 2021).", "The hyperfine field rests on the calculated magnetic order, leaves out its orbital and dipolar parts, and isn't given as a value. At Sb in Pd₂MnSb it was 15% too large (Phys. Rev. C 13, OSTI 7362589).", "The isomer shift is against InSb, from the density at the nucleus by a straight line that is fitted to the measured shifts of 16 sites. In our tests that line put InSb itself at +0.47 mm/s, and not at zero. How well it ranks similar crystals hasn't been tested.", "Spin–orbit coupling is left out, which can move the gradients at and beside Sb. In our tests it moved some heavy elements' by next to nothing, and Bi's in Bi₂Se₃ by over half.", "The gradients are those of the magnetic state, whose order, uneven filling of the orbitals or slight distortion can give a site a gradient or an asymmetry that the structure's symmetry forbids.", "Where the asymmetry is near 1, the signs and Vzz's axis say little.", "The remaining notes are on the crystal's structure and ground state.", "r²SCAN+U can choose the wrong magnetic order, or give one to a crystal that really has none."], "caution": "The crystal's structure or ground state is in some doubt; see the notes after the results.", "structure": {"cell": {"a": 6.294, "b": 6.465, "c": 5.997}, "sites": [["Ga", "4k", 0, 0, 0.2461], ["Cr", "2b", 0.5, 0, 0], ["Sb", "2c", 0.5, 0, 0.5], ["O", "4g", 0.2104, 0, 0], ["O", "4h", 0.1927, 0, 0.5], ["O", "8n", 0, 0.3068, 0.2389]], "relaxed_in": "r²SCAN+U (U = 1 eV on Cr)", "starting_structure": "a calculated one from the Alexandria database"}, "values": {"sites": {"Sb": {"isomer_shift_mm_per_s": 8.0, "quadrupole_coupling_mm_per_s": 4.47, "Vzz_1e21_V_per_m2": 10.2, "asymmetry": 0.98, "contact_hyperfine_field_T": null}}}, "ground_state": {"method": "r²SCAN+U", "program": "dft", "energy_above_hull_meV_per_atom": 70, "magnetic_order": "antiferromagnetic"}, "notes_on_the_results": {"notes": ["At Sb the asymmetry is so near 1 that the quadrupole coupling and Vzz have no sign.", "At Sb the calculation gives a contact hyperfine field of zero.", "By Löwdin's projections, Sb's valence shell holds 0.98 s and 1.72 p electrons, of which the p orbital along the axis of Vzz holds 0.56 electrons, and the two across it 0.58 each on average. These counts move charge from anions to cations, so they compare only between sites with like neighbours, and to about 0.03 electron. In our tests an imbalance of under 0.2 electron followed the gradient poorly. In a few test crystals an s electron was worth about −19 mm/s of shift, and a p electron +1.", "The remaining notes are on the crystal's structure and ground state.", "The electrons with a U may settle in several states, and this is the lowest that a search found in this cell.", "In our tests on oxides of tetravalent or pentavalent Cr, so narrow a gap in r²SCAN with a U was typically a quarter of HSE06's. So it may be several times too narrow, though the only one that we could set against measurement was too wide."]}, "run_times": {"this_property": ["r²SCAN single point (24 atoms, 36 k-points, spin-polarised): 37 s on 4 vCPUs (AMD EPYC).", "r²SCAN single point, 2 runs (24 atoms, 144 k-points, spin-polarised): 44 to 45 s each on 16 vCPUs (AMD EPYC).", "r²SCAN single point with electric field gradients (24 atoms, 144 k-points, spin-polarised): 35 s on 16 vCPUs (AMD EPYC).", "Together these used 36 vCPU-minutes."]}}